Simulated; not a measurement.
{"formula": "MnFeB", "space_group": "Cmcm", "property": "magnetic ground state among collinear orders", "method": {"name": "r²SCAN", "program": "dft", "known_error": "On metals of V to Ni other than oxides and halides in our tests, it told rightly whether a magnet has a net moment or is an antiferromagnet in 82 of 96, made strong magnets' net moments 14% too large on average, and gave moments to 13 of 22 that have no magnetic order. Its competing phases and elements may have used one too. Put on one zero, their energies agreed within 0.13 meV per atom in nine of ten, but about one magnetic run in fifty ended in another state."}, "notes": ["The moments are spins alone, and a site's is that within a sphere whose radius is about 0.4 of its atom's shortest bond.", "Moments that are too large can reverse the polarisation's sign, as they do in iron.", "r²SCAN puts the magnetic metals Cr, Fe and Co too low in energy beside many of their compounds, so one that has been made can seem unstable, most of all where that element is among its competing phases.", "In our tests r²SCAN made most magnetic metals' net moments too large, a few by over half. A weak moment can be several times too large, and even a large one may not be real."], "caution": "Some of these results are doubtful; see the notes after them.", "structure": {"cell": {"a": 2.908, "b": 13.452, "c": 2.91}, "sites": [["Mn", "4c", 0, 0.0855, 0.25], ["Fe", "4c", 0, 0.2997, 0.25], ["B", "4c", 0, 0.462, 0.25]], "relaxed_in": "r²SCAN", "starting_structure": "a calculated one from the Alexandria database"}, "values": {"magnetic_order": "ferromagnetic", "kind_of_order_is_decided_in_this_method": true, "net_moment_μB_per_formula_unit": 4.64, "magnetisation_T": 1.9, "site_moments_μB": {"Mn": 2.19, "Fe": 2.65, "B": -0.12}, "spin_polarisation_at_fermi_level_percent": -11, "list_of_orders": [{"order": "parallel spins", "energy_meV_per_magnetic_atom": 0}, {"order": "spins opposed in none of the Fe–Fe pairs at 2.45 Å, all of the Mn–Mn pairs at 2.72 Å and none of the Fe–Mn pairs at 2.88 Å", "energy_meV_per_magnetic_atom": 14.2}, {"order": "spins opposed in all of the Fe–Fe pairs at 2.45 Å, none of the Mn–Mn pairs at 2.72 Å and all of the Fe–Mn pairs at 2.88 Å", "energy_meV_per_magnetic_atom": 134}, {"order": "Fe opposed to Mn (spins opposed in none of the Fe–Fe pairs at 2.45 Å, none of the Mn–Mn pairs at 2.72 Å and all of the Fe–Mn pairs at 2.88 Å)", "energy_meV_per_magnetic_atom": 207}]}, "ground_state": {"method": "r²SCAN", "program": "dft", "energy_above_hull_meV_per_atom": 47}, "notes_on_the_results": {"notes": ["By their coarse meshes of k-points, the list's energies can be several meV off.", "The polarisation is averaged over about 0.1 eV, and is negative since it favours the minority spin.", "This is the lowest state found from 24 collinear starts. The list's distances and energies, per Mn or Fe atom, are from rougher runs with fewer k-points, on the structure relaxed from parallel spins. With the two compared states relaxed and with the full k-points, the best other state lies 10.3 meV per Mn or Fe atom higher. The list leaves out further states, from +157 up."]}}